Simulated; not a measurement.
{"formula": "Ba2BiSbO6", "space_group": "C2/m", "property": "surface energy and band edges", "of": {"face": "(2 0 -1)", "termination": "half a plane of Bi, with BaO2 at 1.20 Å beneath it as cut"}, "method": {"name": "r²SCAN on a slab, with HSE06 for the band edges that are marked so", "program": "dft", "known_error": "In our tests on ten faces, ionisation energies were on average 0.4 eV off in HSE06 and 0.8 in r²SCAN, and up to 1.1 and 1.7 too low (MgO), and seven faces' affinities 0.3 and 0.4 eV off on average, and up to 0.9 and 1.2; the surface energy is untested."}, "notes": ["The band edges are the crystal's own, and leave out the face's states in the gap.", "The cut leaves half of one plane on each side, and a face that ends in a whole plane can have very different values.", "The slab is bare and stoichiometric. A learned potential (PET-OMat) chose its cut and starting positions, from which r²SCAN relaxed it, with its middle held. A reconstruction may have been missed.", "The remaining notes are on the crystal's structure and ground state.", "With spin–orbit coupling a gap in r²SCAN is usually too narrow, so it needn't be nearer the real one than the gap without."], "caution": "Some of these results are doubtful; see the notes after them.", "values": {"surface_energy_J_per_m2": 0.79, "ionisation_energy_eV": 3.49, "electron_affinity_eV": 1.21, "ionisation_energy_hse06_eV": 3.8, "electron_affinity_hse06_eV": 0.99, "gap_at_face_eV": 2.11, "empty_surface_states_below_conduction_bottom_eV": 0.17, "tensile_surface_stress_averaged_over_directions_N_per_m": 1.3, "outer_atoms_move_out_from_slab_middle_A": {"Bi": -0.21}}, "structure": {"cell": {"a": 10.465, "b": 6.041, "c": 6.094, "beta": 125.32}, "sites": [["Ba", "4i", 0.2489, 0, 0.7459], ["Bi", "2a", 0, 0, 0], ["Sb", "2d", 0, 0.5, 0.5], ["O", "4i", 0.2692, 0, 0.2141], ["O", "8j", 0.0294, 0.2666, 0.2999]], "relaxed_in": "r²SCAN", "starting_structure": "a measured one from the Crystallography Open Database", "slab": {"atoms": 100, "thickness_A": 24.7, "surface_cell": {"a": 6.06, "b": 10.48, "gamma": 90.2}}}, "ground_state": {"method": "r²SCAN", "program": "dft", "energy_above_hull_meV_per_atom": 0, "magnetic_order": "none"}, "notes_on_the_results": {"notes": ["The lowest of the face's empty states lies only 1.38 eV under the vacuum level, and so may reach well outside the face.", "The cut breaks 12.6 Ba–O (2.86 Å) and 9.4 Bi–O (2.32 Å) bonds per nm², besides 6.3 Ba–O (3.37 Å) contacts, for the two new faces together.", "The values leave out spin–orbit coupling, which takes the crystal's gap from 2.28 to 2.02 eV, and can move both band edges.", "The remaining notes are on the crystal's structure and ground state.", "Without spin–orbit coupling, a wide gap in r²SCAN of an oxide of Bi is typically within about 10% of the measured edge of absorption."]}, "run_times": {"this_property": ["The learned potential PET-OMat, first guess at the structure, which DFT may not use (10 atoms): 10 s on 4 vCPUs (AMD EPYC).", "The learned potential PET-OMat, screening and relaxations of candidate slabs, 3 runs (at most 128 atoms): from 2.0 min (1 face) to 7.0 min (12 faces) on 16 vCPUs (AMD EPYC), summing to 11 min.", "r²SCAN relaxation in a fixed cell, 6 runs (6 k-points, cell with vacuum): from 23 s (40 atoms, 8 steps) to 84 s (100 atoms, 9 steps) on 16 vCPUs (AMD EPYC), summing to 5.1 min.", "r²SCAN single point, 8 runs (cell with vacuum): from 19 s (40 atoms, 12 k-points) to 67 s (100 atoms, 8 k-points) on 16 vCPUs (AMD EPYC), summing to 4.5 min.", "r²SCAN single point, 4 runs: from 10 s (10 atoms, 96 k-points) to 27 s (40 atoms, 4 k-points, cell with vacuum) on 4 vCPUs (AMD EPYC), summing to 64 s.", "r²SCAN single point with band energies, 3 runs (cell with vacuum): from 65 s (60 atoms, 12 k-points, bands at 20 k-points) to 2.5 min (100 atoms, 8 k-points, bands at 17 k-points) on 16 vCPUs (AMD EPYC), summing to 5.9 min.", "r²SCAN single point with band energies, 2 runs (10 atoms, bands at 1 k-point): 6 s (48 k-points) and 8 s (4×4×4 k-mesh) on 4 vCPUs (AMD EPYC).", "HSE06 single point with band energies (10 atoms, 4×4×4 k-mesh, bands at 3 k-points): 22 s on 16 vCPUs (AMD EPYC).", "HSE06 single point, 3 runs (4 k-points, cell with vacuum): from 12 min (40 atoms) to 1.8 h (60 atoms) on 16 vCPUs (AMD EPYC), summing to 3.5 h.", "Together these used 63 vCPU-hours.", "These runs were for 3 cuts of its faces together."]}}